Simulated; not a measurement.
{"formula": "Mn2ZnAs2", "space_group": "C2", "property": "the band gap in the modified Becke–Johnson potential, a semilocal stand-in for a hybrid", "method": {"name": "the mBJ potential, starting from the crystal as relaxed in r²SCAN", "program": "VASP 6.6.1", "run_in": "mBJ", "in_general": "Tran and Blaha's potential (2009) is made for gaps. It is self-consistent on the ground state's structure and magnetic order, without spin–orbit coupling. In our tests against measured gaps, it erred by 0.2 eV without bias for 29 common s–p semiconductors, where r²SCAN was 0.55 too low. mBJ averaged 0.7 too low for wide-gap insulators, 0.4 for empty d shells and 1.3 for copper(I). Open d shells can be far off. VASP gives the potential and its levels, and our own scripts find the band edges.", "caveats": ["The authors of mBJ fitted its two parameters to the measured band gaps of 23 solids, and this crystal may have been among them.", "This follows a structure of 1991, with all the Zn in octahedra. The real crystal may have Zn and Mn mixed."]}, "values": {"band_gap_in_mBJ_in_eV": 0.65, "excess_of_the_least_direct_gap_over_the_band_gap_in_mBJ_in_eV": 0.04}, "structure": {"cell": {"a": 6.626, "b": 4.449, "c": 6.719, "beta": 100.05}, "sites": [["Mn", "4c", 0.1672, 0, 0.3729], ["Zn", "2a", 0, 0.2421, 0], ["As", "4c", 0.2207, 0.013, 0.7603]], "relaxed_in": "r²SCAN", "starting_structure": "a calculated one from the Materials Project"}, "notes_on_the_results": {"notes": ["Band gap in mBJ, by VASP, on the structure and in the magnetic order that r²SCAN gave: 0.65 eV, indirect. The least direct gap is 0.69 eV. That is in the zone of the magnetic cell, which is twice as large as the crystal's primitive cell and folds its bands.", "The potential's strength c, which follows from the cell's mean of |∇ρ|/ρ, is 1.21. Becke and Johnson's own potential has c = 1.", "Band gap in r²SCAN itself, by our DFT code in the ground state: 0.62 eV, indirect.", "Moments within atomic spheres in mBJ: Mn 3.84 μB (r²SCAN has 3.95)."]}, "run_times": {"this_calculation": ["VASP, mBJ ground state and band-edge search, including its r²SCAN start (10 atoms, 120 k-points, spin-polarised): 27 min on 16 vCPUs (AMD EPYC)."]}}